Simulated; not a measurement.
{"formula": "CaCdCoF6", "space_group": "P-31c", "property": "electric field gradients and quadrupole couplings", "method": {"name": "r²SCAN+U (U = 2.3 eV on Co)", "program": "dft", "known_error": "In our tests on 74 crystals, none a known magnet or with a U, 83 quadrupole couplings lay typically 10% from the measured ones, but small ones can be far off, and in four salts with nearly degenerate d orbitals Fe's Mössbauer splittings were mostly 1.6 to 3 times too large."}, "notes": ["The gradients are for atoms at rest. Vzz is the tensor's principal value of largest size. A coupling is the size of eQVzz/h, for the isotope's tabulated quadrupole moment Q (Stone, IAEA, INDC(NDS)-0833, 2021).", "The gradients are those of the magnetic state, whose order, uneven filling of the orbitals or slight distortion can give a site a gradient or an asymmetry that the structure's symmetry forbids. Where it makes a site's atoms differ, the largest is given. An NQR line leaves out the hyperfine field of that order, which would split it.", "The remaining notes are on the crystal's structure and ground state.", "In our tests on five chlorides and bromides, the gap in r²SCAN with a U was up to 1.5 eV too narrow. We have tested no fluoride, whose gap may be several eV too narrow.", "r²SCAN+U can choose the wrong magnetic order, or give one to a crystal that really has none."], "caution": "The crystal's structure or ground state is in some doubt; see the notes after the results.", "values": {"sites": {"Ca": {"Vzz_1e21_V_per_m2": 2.83, "asymmetry": 0.0, "isotope": "43Ca", "quadrupole_coupling_size_MHz": 2.8, "highest_NQR_line_MHz": 0.599}, "Cd": {"Vzz_1e21_V_per_m2": 2.84, "asymmetry": 0.0}, "Co": {"Vzz_1e21_V_per_m2": 9.58, "asymmetry": 0.0, "Vzz_axis": "along c", "isotope": "59Co", "quadrupole_coupling_size_MHz": 97.3, "highest_NQR_line_MHz": 20.9}, "F": {"Vzz_1e21_V_per_m2": 7.01, "asymmetry": 0.6}}}, "structure": {"cell": {"a": 5.599, "c": 9.16}, "sites": [["Ca", "2c", "1/3", "2/3", 0.25], ["Cd", "2b", 0, 0, 0], ["Co", "2d", "2/3", "1/3", 0.25], ["F", "12i", 0.0274, 0.3528, 0.6312]], "relaxed_in": "r²SCAN+U (U = 2.3 eV on Co)", "starting_structure": "a calculated one from the Alexandria database"}, "ground_state": {"method": "r²SCAN+U", "program": "dft", "energy_above_hull_meV_per_atom": 71, "magnetic_order": "antiferromagnetic", "kind_of_order_is_decided_in_this_method": false}, "notes_on_the_results": {"notes": ["By Löwdin's projections, Co's d orbitals hold 7.18 electrons, and dxy + dx²−y² − (dxz + dyz)/2 − dz² is +0.31, with z along the axis of Vzz. These counts move charge from anions to cations, so they compare only between sites with like neighbours, and to about 0.03 electron. A positive imbalance makes Vzz more positive, but uneven p orbitals, which aren't counted, often outweigh it.", "The remaining notes are on the crystal's structure and ground state.", "The magnetic order is undecided, since the lowest states are too close to rank with confidence.", "The gap depends on the order: in r²SCAN+U and on the same k-points, another state, with a net moment of 3.0 μB per formula unit, has a gap that is 0.08 eV narrower.", "The electrons with a U may settle in several states, and this is the lowest that a search found in this cell."]}, "run_times": {"this_property": ["r²SCAN+U single point with electric field gradients (18 atoms, 196 k-points, spin-polarised): 31 s on 16 vCPUs (Intel Xeon).", "r²SCAN+U single point (18 atoms, 196 k-points, spin-polarised): 40 s on 16 vCPUs (Intel Xeon).", "Together these used 19 vCPU-minutes."]}}